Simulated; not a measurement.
{"material": "amorphous Si₅₄Al₄₆ oxide", "family": "silicate, aluminate and oxynitride glasses", "design": {"Al": 46, "Mg": 0, "Sr": 0, "La": 0, "Y": 0, "Sc": 0, "Ta": 0, "Ti": 0, "nitrogen": 0}, "nominal_atomic_percent": {"Si": 19.5, "Al": 16.61, "O": 63.9}, "method": "A learned potential (a NEP fitted to r²SCAN) cooled 16 melts of about 398 atoms from 3740 K at 7 K/ps in LAMMPS. Anions were kept from pairing in the melts, and any percentage of N in the name is of the anions. The densities and neighbours are the potential's, at 300 K, over the 16 that stayed amorphous. The mean coordination counts the anions around a cation, which lie within 2.4 Å of Al and 2.1 Å of Si. The neighbours are counted in the same way. The rest are means over small cells, which the potential quenched faster. r²SCAN in the DFT code relaxed the atoms without spin, in a cell whose volume the potential had set, and HSE06 was run on the result. A gap lies between a cell's highest filled and lowest empty levels at Γ, so tail and defect states count. The formation energy is from the elements' crystals and O₂ and N₂ molecules, with no correction. The quench is many orders of magnitude faster than any real melt's, and the glass has no hydrogen or pores, so a deposited film may be denser or lighter. This composition may crystallise or unmix when it is really melted.", "check_against_measurements": {"summary": "This method's density was compared with 56 measurements on bulk silicate, aluminate and oxynitride glasses, of which 23 were new after the potential's last refit. It was 4% low on average and 11% low at worst, in the only glass with Ta, and a change between two glasses was off by 3.7% (root mean square). Only one glass had Ti, and every one with nitrogen also had Mg, Sr, Sc, Y or La. The number density is the same quantity over the known mean mass, so it has the same errors. No deposited film was compared, and nor was any gap, formation energy or coordination number.", "properties": {"density": {"bar": "met", "least_change_taken_as_resolved": "8%"}, "number density": {"bar": "met", "least_change_taken_as_resolved": "8%"}}}, "density_g_per_cm3": {"mean": 2.442, "standard_error": 0.011}, "atoms_per_nm3": {"mean": 72.881, "standard_error": 0.318}, "mean_coordination": {"mean": 4.109, "standard_error": 0.007}, "formation_energy_ev_per_atom": {"mean": -2.971, "standard_error": 0.006}, "r2scan_gap_ev": {"mean": 4.475, "standard_error": 0.066}, "hse06_gap_ev": {"mean": 5.584, "standard_error": 0.067}, "each_glass_density_g_per_cm3": [2.464, 2.433, 2.455, 2.339, 2.416, 2.407, 2.487, 2.463, 2.375, 2.418, 2.499, 2.456, 2.454, 2.456, 2.46, 2.491], "neighbours": {"Al": {"O": {"number": 4.233, "distance_angstrom": 1.806}}, "Si": {"O": {"number": 4.003, "distance_angstrom": 1.629}}}, "small_cells": {"asked": 6, "relaxed": 6, "with_hse06": 6, "whose_relaxation_ended_early": 0, "with_crystalline_order": 0}, "run_times": ["a learned potential's quench at 7 K/ps in LAMMPS, 4 melts to a run, 4 runs (399 atoms): 3,415 to 3,713 s each on 4 vCPUs (AMD EPYC).", "a learned potential's quench of 6 small cells in LAMMPS (83 atoms): 221 s on 4 vCPUs (AMD EPYC).", "r²SCAN relaxation, 6 runs (78 to 83 atoms): 29 to 49 s each on 16 vCPUs (Intel Xeon).", "r²SCAN single point, 6 runs (78 to 83 atoms): 7 to 13 s each on 16 vCPUs (Intel Xeon).", "HSE06 single point, 6 runs (78 to 83 atoms): 17 to 33 s each on 16 vCPUs (Intel Xeon)."]}